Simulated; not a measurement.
{"formula": "SrAgScTe3", "space_group": "Cmcm", "property": "relaxed structure and formation energy", "method": {"name": "r²SCAN+rVV10", "program": "dft"}, "notes": ["The values with spin–orbit coupling rest on a further run, with no atom moved. All the others leave it out.", "The hull is built from a list of measured and predicted phases of these elements, in the same method. Most of those were relaxed by a learned potential and then loosely by DFT, which in a few left the potential's cell as it was.", "In our tests the cohesive energies of 22 transition metals missed by 0.4 eV per atom on average, and a compound carries its elements' errors in proportion.", "A label such as Te1 counts that element's sites, in the structure's order.", "r²SCAN+rVV10 puts Cu's and Ag's filled d levels too high, so such a compound's gap is typically 0.6 to 1.1 eV too narrow, and can close.", "With spin–orbit coupling a gap in r²SCAN+rVV10 is usually too narrow, so it needn't be nearer the real one than the gap without."], "caution": "Some of these results are doubtful; see the notes after them.", "structure": {"cell": {"a": 4.32, "b": 14.438, "c": 11.081}, "sites": [["Ag", "4c", 0, 0.4674, 0.25], ["Sr", "4c", 0, 0.7618, 0.25], ["Sc", "4a", 0, 0, 0], ["Te", "4c", 0, 0.0861, 0.25], ["Te", "8f", 0, 0.3611, 0.0456]], "relaxed_in": "r²SCAN+rVV10", "before_relaxation": {"source": "a calculated one from the Open Quantum Materials Database", "space_group": "Pnma", "cell": {"a": 11.186, "b": 4.33, "c": 14.519}, "sites": [["Ag", "4c", 0.2437, 0.25, 0.2175], ["Sr", "4c", 0.2628, 0.25, 0.514], ["Sc", "4c", 0.0174, 0.25, 0.7482], ["Te", "4c", 0.0342, 0.25, 0.114], ["Te", "4c", 0.2646, 0.25, 0.8375], ["Te", "4c", 0.4444, 0.25, 0.1084]]}}, "values": {"formation_energy_eV_per_atom": -1.281, "energy_above_hull_meV_per_atom": 36, "cohesive_energy_eV_per_atom": 4.09, "band_gap_eV": 0.66, "gap_is_direct": false, "least_direct_gap_eV": 0.84, "density_g_per_cm3": 5.99, "volume_Å3_per_atom": 28.79, "magnetic_order": "none", "formation_energy_with_spin_orbit_eV_per_atom": -1.273, "band_gap_with_spin_orbit_eV": 0.45, "least_direct_gap_with_spin_orbit_eV": 0.63, "dimensions_of_bonding": 3, "is_polar": false, "nearest_neighbours_Å": {"Ag–Te": 2.74, "Sc–Te": 2.99, "Sr–Te": 3.33}, "neighbours": {"Ag": "4 Te (2 at 2.74 and 2 at 2.76 Å) and 4 Sc at 3.54 Å [AgTe₄ tetrahedron, angles 103 to 112°]", "Sr": "8 Te (2 at 3.33, 4 at 3.44 and 2 at 3.73 Å) and 2 Ag at 3.67 Å", "Sc": "6 Te (4 at 2.99 and 2 at 3.04 Å) and 4 Ag at 3.54 Å [ScTe₆ octahedron, angles 83 to 97°]", "Te1": "2 Ag at 2.76 Å (103° apart), 2 Sc at 3.04 Å and 2 Sr at 3.33 Å", "Te2": "1 Ag at 2.74 Å, 2 Sc at 2.99 Å and 3 Sr (2 at 3.44 and 1 at 3.73 Å)"}, "lowest_mixture_of_other_formulas": [{"formula": "SrSc2Te4", "space_group": "Pnma", "share_of_atoms": 0.583, "formation_energy_eV_per_atom": -1.62, "structure_is_from": "the Materials Project"}, {"formula": "Ag2Te", "space_group": "P2_1/c", "share_of_atoms": 0.25, "formation_energy_eV_per_atom": -0.081, "structure_is_from": "the Materials Project"}, {"formula": "SrTe", "space_group": "Fm-3m", "share_of_atoms": 0.167, "formation_energy_eV_per_atom": -2.04, "structure_is_from": "the Materials Project"}], "energy_above_that_mixture_meV_per_atom": 24}, "notes_on_the_results": {"notes": ["DFT reaches this structure both by itself and after a learned potential has taken the relaxation's first steps. No distortion of lower symmetry was looked for, except any that an order of spins or orbitals brings, so the crystal may be unstable against one.", "With a gap as narrow as this crystal's, r²SCAN+rVV10 can put the wrong valley lowest, as it does in Ge.", "The crystal's relaxation began in space group Pnma with 24 atoms in the primitive cell, and ended within 0.03 Å of the higher symmetry of space group Cmcm.", "Through its 4 Te, Ag shares edges with 3 Sr and 4 Sc, and corners with 2 Ag (Ag–Te–Ag 103°) and 4 Sr. Through its 8 Te, Sr shares faces with 2 Sr, edges with 3 Ag, 4 Sr and 6 Sc, and corners with 4 Ag and 4 Sc. Through its 6 Te, Sc shares edges with 4 Ag, 6 Sr and 2 Sc, and corners with 4 Sr and 2 Sc (Sc–Te–Sc 132°).", "The formation energy is relative to fcc Ag, fcc Sr (ferromagnetic in r²SCAN+rVV10, unlike the real metal; the moments lower that metal by about 8 meV per Sr atom), hcp Sc (ferromagnetic in r²SCAN+rVV10, unlike the real metal; the moments lower that metal by about 40 meV per Sc atom) and trigonal Te.", "The crystal lies 36 meV per atom above another structure of this formula, one from OQMD in space group Pnma. That structure has a formation energy of −1.317 eV per atom and 29.0 Å³ per atom, and is listed with 24 atoms in its primitive cell. On its own mesh of k-points, that structure's gap is 0.7 eV in r²SCAN+rVV10 (a full calculation, which looks between those k-points, may find it up to 1 eV narrower, or closed).", "No moments survive from a start with parallel spins.", "The band gap is indirect, from Γ to the zone-boundary point k = (0, 1, 0). The least direct gap lies at Γ. Here k is in the reciprocal axes of the conventional cell."], "on_the_method": {"known_error": "On compounds with a large volume per atom in our tests, it missed measured formation enthalpies by 0.06 eV per atom and volumes by 1.7% on average. Its competing phases and elements may have used any of our builds. Put on one zero, their energies agreed within 0.13 meV per atom in nine of ten, but about one magnetic run in fifty ended in another state."}}, "run_times": {"relaxation_and_ground_state": ["The learned potential PET-MAD, first guess at the structure, which DFT may not use (24 atoms): 19 s on 4 vCPUs (AMD EPYC).", "r²SCAN+rVV10 single point, 5 runs: from 19 s (12 atoms, 48 k-points) to 52 s (24 atoms, 12 k-points, spin-polarised) on 4 vCPUs (Intel Xeon), summing to 2.6 min.", "r²SCAN+rVV10 single point, 3 runs: from 12 s (12 atoms, 160 k-points) to 24 s (24 atoms, 64 k-points) on 16 vCPUs (Intel Xeon), summing to 52 s.", "r²SCAN+rVV10 relaxation, 5 runs: from 11 s (12 atoms, 81 k-points, 2 steps) to 36 s (24 atoms, 32 k-points, 6 steps) on 16 vCPUs (Intel Xeon), summing to 2.0 min.", "r²SCAN+rVV10 single point with band energies (12 atoms, 80 k-points, bands at 99 k-points): 28 s on 16 vCPUs (Intel Xeon).", "r²SCAN+rVV10 single point with band energies (12 atoms, 80 k-points, bands at 8 k-points): 30 s on 4 vCPUs (Intel Xeon).", "r²SCAN+rVV10+SOC single point with band energies, 2 runs (12 atoms, 48 k-points): 19 s (bands at 11 k-points) and 19 s (with a search for the band edges over many further k-points) on 16 vCPUs (Intel Xeon).", "Together these used 77 vCPU-minutes."]}}